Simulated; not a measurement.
{"formula": "LiZr2Cd5", "space_group": "I4/mmm", "property": "plasma frequency and Fermi velocity", "method": {"name": "r²SCAN", "program": "The DFT code and BoltzTraP2 26.3.1", "known_error": "In our tests on 28 metals, its plasma frequencies missed the measured ones by 13% in the median and were mostly too high, most of all in the magnets Fe and FeSn, at 1.7 and 2.6 times the measured."}, "notes": ["BoltzTraP2 interpolated the bands from 4222 irreducible k-points. The sums over the Fermi surface are at 300 K, without spin–orbit coupling, averaged over magnetic domains. The plasma frequency is Drude's, unscreened. All electrons are taken to have one mean free path λ, which isn't calculated. Correlations that make electrons heavier are left out.", "These are the figures of the magnetic order that is given, and can change much with that order."], "caution": "The crystal's structure or ground state is in some doubt; see the notes after the results.", "values": {"plasma_frequency_eV": 4.29, "rms_fermi_velocity_1e5_m_per_s": 5.31, "resistivity_times_mean_free_path_1e-16_ohm_m2": 15.8, "lowest_plasma_frequency_eV": 3.22, "highest_plasma_frequency_eV": 4.73, "resistivity_times_mean_free_path_along_best_axis_1e-16_ohm_m2": 13.1, "resistivity_times_mean_free_path_along_worst_axis_1e-16_ohm_m2": 26.8}, "structure": {"cell": {"a": 4.435, "c": 16.609}, "sites": [["Li", "2a", 0, 0, 0], ["Zr", "4e", 0, 0, 0.2518], ["Cd", "2b", 0, 0, 0.5], ["Cd", "8g", 0, 0.5, 0.1186]], "relaxed_in": "r²SCAN", "starting_structure": "a calculated one from the Alexandria database"}, "ground_state": {"method": "r²SCAN", "program": "dft", "energy_above_hull_meV_per_atom": 0, "magnetic_order": "antiferromagnetic", "kind_of_order_is_decided_in_this_method": false}, "notes_on_the_results": {"notes": ["The plasma frequency is 4.73 eV in the ab plane and 3.22 along c, with a root mean square of 4.29. On their own k-mesh, these sums have 0.51 states per eV and atom at the Fermi level.", "The resistivity times λ is 13.1 × 10⁻¹⁶ Ω m² in the ab plane and 26.8 along c, with a harmonic mean of 15.8.", "The remaining notes are on the crystal's structure and ground state.", "The magnetic order is undecided, since the lowest states are too close to rank with confidence. DFT often gives a metal weak moments that the real one lacks, so this one's may not be real.", "In its magnetic order, a distortion shifts atoms by up to 0.01 Å, which is averaged out in the structure that is given."]}, "run_times": {"this_property": ["r²SCAN single point with band energies, 14 runs (16 atoms, 288 k-points, spin-polarised): from 83 s (bands at 205 k-points) to 3.9 min (bands at 845 k-points) on 16 vCPUs (Intel Xeon), summing to 36 min.", "BoltzTraP2, band interpolation and Boltzmann transport, 4 runs (16 atoms, 22 bands): from 8 s (551 irreducible k-points) to 21 s (1,403 irreducible k-points) on 4 vCPUs (AMD EPYC), summing to 48 s.", "BoltzTraP2, band interpolation and Boltzmann transport (16 atoms, 22 bands, 4,222 irreducible k-points): 51 s on 32 vCPUs (AMD EPYC).", "Together these used 10 vCPU-hours."]}}